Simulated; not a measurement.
{"formula": "Cs2TlAlF6", "space_group": "Fm-3m", "property": "Bader charges", "method": {"name": "r²SCAN, with Bader's analysis of the density", "program": "our DFT code", "known_error": "In our tests on over 100 crystals, our DFT code's and VASP's mean charges of an element differed by 0.01 e in the median, and by about 0.3 e at most, in perchlorates, where our DFT code's match a calculation with all the electrons."}, "notes": ["A Bader charge is not an oxidation state: in a salt it's usually smaller, and in an alloy it also counts how the atoms share the space.", "Our own script averages the atoms' charges, and gives any maximum of the density on a bond between two like atoms of a non-metal or metalloid to those atoms.", "The values leave out spin–orbit coupling.", "The remaining notes are on the crystal's structure and ground state.", "Without spin–orbit coupling, the gap in r²SCAN of a halide of Tl or Pb is typically about 10% too narrow.", "With spin–orbit coupling a gap in r²SCAN is usually too narrow, so it needn't be nearer the real one than the gap without."], "structure": {"cell": {"a": 9.043}, "sites": [["Cs", "8c", 0.25, 0.25, 0.25], ["Tl", "4a", 0, 0, 0], ["Al", "4b", 0.5, 0.5, 0.5], ["F", "24e", 0.2985, 0, 0]], "relaxed_in": "r²SCAN", "starting_structure": "a calculated one from the Materials Project"}, "values": {"mean_charges_e": {"Cs": 0.92, "Tl": 0.88, "Al": 2.63, "F": -0.89}, "mean_basin_volumes_Å3": {"Cs": 33.5, "Tl": 26.5, "Al": 3.0, "F": 14.7}}, "ground_state": {"method": "r²SCAN", "program": "our DFT code", "energy_above_hull_meV_per_atom": 0, "magnetic_order": "none"}, "run_times": {"this_property": ["Our DFT code, r²SCAN single point with Bader charges (10 atoms, 6×6×6 k-mesh): 9 s on 4 vCPUs (Intel Xeon)."]}}